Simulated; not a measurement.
{"material": "amorphous Mg₀.₇Lu₀.₃O₀.₇N₀.₃ on GaN", "family": "amorphous insulators on GaN and silicon carbide", "design": {"channel": "GaN", "host": "Mg", "guest": "Lu", "share": 0.3, "nitrogen": 0.3}, "what": "one cell of amorphous Mg₀.₇Lu₀.₃O₀.₇N₀.₃", "formula": "Lu18Mg42N18O42", "method": "Quenched from the melt with the learned potential PET-MAD, which also gave the vibrations, and relaxed with its cell in r²SCAN (our DFT code). The gap with vibrations is from one snapshot, so its difference from the gap at rest is noisy. A gap is at Γ. It passes over one filled level for every 20 anions, and up to as many empty ones that are spread over fewer than ten atoms. The optical permittivity is from r²SCAN in VASP.", "check_against_measurements": {"summary": "Barriers for holes were compared with 18 photoemission values from three groups, mostly of simple oxides on GaN. A change of insulator within one group's values was 0.63 eV off, against 1.03 eV for predicting no change, but among the metal oxides alone it was hardly better than predicting no change. Barriers for electrons failed the same check (1.6 eV off, no better than no change), and oxynitrides, the interface's own dipole and the other properties are unchecked.", "properties": {"barrier for holes": {"bar": "missed, with an error in a change of 0.63 eV, where 0.5 was allowed and predicting no change gives 1.03", "least_change_taken_as_resolved": "0.65 eV"}}, "failed": {"barrier for electrons": "an error in a change of 1.63 eV, against a bar of 0.50 and 1.60 for predicting no change"}}, "known_limit": "Against 12 measured cases on GaN and SiC, ten of this method's conduction edges were within about 0.8 eV, as often high as low. MgO's was about 3 eV too low, and that of an oxide of Al and Ti 1.5 eV too high. So a change in the barrier for electrons between insulators was no better than predicting none.", "caveats": ["By our own rule, a cell is partly crystallised if its cations' strongest Bragg peak is over half a perfect crystal's. Glassy ones have 0.15 to 0.4 of it, and some lie between.", "The hybrid's gaps of these glasses can miss those of real films by about 2 eV either way. Silica's is 9.9 eV against a measured 8.9 (Afanas'ev and Stesmans, 2000), and MgO's barriers on GaN are 2.3 eV for holes and 0.1 for electrons, against a measured 1.2 and 2.8 (Supardan and colleagues, 2019)."], "quench_ps": 13.8, "partly_crystallised": false, "density_g_cm3": 5.442, "optical_permittivity_zz": 3.939, "gap_ev": {"r2scan": 2.161, "hse06": 2.879, "dielectric_dependent_pbe0": 3.622, "dielectric_dependent_pbe0_with_vibrations": 3.636}, "cations": {"Lu": {"anions_around": 5.667, "median_bond_angstrom": 2.241}, "Mg": {"anions_around": 4.31, "median_bond_angstrom": 2.055}}, "largest_force_left_ev_angstrom": 0.047, "structure_from_learned_potential": {"lattice_angstrom": [[11.581, 0.0, 0.0], [0.0, 11.581, 0.0], [0.0, 0.0, 11.581]], "sites_fractional": [["Lu", 0.9706, 0.4947, 0.53], ["N", 0.325, 0.3899, 0.3223], ["Lu", 0.6134, 0.7259, 0.9241], ["O", 0.5671, 0.1298, 0.1897], ["O", 0.0543, 0.3871, 0.403], ["N", 0.3594, 0.2406, 0.0914], ["O", 0.4279, 0.7587, 0.9272], ["Mg", 0.477, 0.5071, 0.6551], ["Mg", 0.2621, 0.6255, 0.1277], ["Lu", 0.4292, 0.4148, 0.1043], ["N", 0.2065, 0.7726, 0.054], ["Mg", 0.8859, 0.3612, 0.0626], ["N", 0.4862, 0.9591, 0.6646], ["N", 0.4078, 0.6691, 0.2279], ["Mg", 0.9951, 0.9567, 0.4334], ["N", 0.9946, 0.5306, 0.9626], ["O", 0.7296, 0.298, 0.0262], ["N", 0.266, 0.7497, 0.727], ["O", 0.7486, 0.8327, 0.3375], ["O", 0.0561, 0.6142, 0.6455], ["O", 0.3585, 0.1409, 0.3306], ["Mg", 0.1856, 0.3781, 0.715], ["O", 0.1734, 0.3104, 0.8808], ["O", 0.7672, 0.4365, 0.8006], ["O", 0.7341, 0.2795, 0.5066], ["Lu", 0.7889, 0.6735, 0.4457], ["Mg", 0.6666, 0.4296, 0.9352], ["O", 0.2172, 0.0192, 0.7833], ["Lu", 0.8451, 0.8268, 0.7532], ["Mg", 0.643, 0.0106, 0.0902], ["Mg", 0.0837, 0.7371, 0.4636], ["Mg", 0.0194, 0.2558, 0.8151], ["Mg", 0.6048, 0.0188, 0.7878], ["Mg", 0.2321, 0.6035, 0.6297], ["Mg", 0.1309, 0.0178, 0.6086], ["O", 0.6074, 0.0832, 0.9441], ["Mg", 0.2515, 0.2498, 0.2328], ["Mg", 0.7092, 0.5761, 0.7115], ["Mg", 0.0941, 0.7675, 0.7064], ["O", 0.8361, 0.2036, 0.2636], ["Mg", 0.931, 0.9058, 0.9833], ["Lu", 0.5707, 0.7711, 0.2955], ["Lu", 0.2562, 0.8576, 0.8856], ["O", 0.0458, 0.8693, 0.5784], ["Mg", 0.5958, 0.8058, 0.6773], ["O", 0.1236, 0.5652, 0.2043], ["N", 0.5503, 0.6427, 0.7399], ["N", 0.1259, 0.1198, 0.2124], ["Mg", 0.7883, 0.8531, 0.171], ["O", 0.4604, 0.1886, 0.5479], ["Lu", 0.3555, 0.1168, 0.6845], ["O", 0.3312, 0.9879, 0.0239], ["O", 0.2946, 0.4999, 0.0144], ["Mg", 0.0606, 0.7021, 0.9795], ["Lu", 0.9359, 0.5273, 0.7905], ["Mg", 0.0469, 0.0015, 0.8248], ["Mg", 0.3015, 0.7769, 0.339], ["Mg", 0.9776, 0.4887, 0.2615], ["Mg", 0.9821, 0.1195, 0.089], ["Lu", 0.2487, 0.1434, 0.9587], ["N", 0.6059, 0.8386, 0.1179], ["O", 0.6755, 0.5788, 0.0252], ["Mg", 0.6713, 0.4269, 0.461], ["Mg", 0.2106, 0.0436, 0.3665], ["Lu", 0.4609, 0.5176, 0.347], ["O", 0.8071, 0.6657, 0.8262], ["O", 0.0773, 0.0139, 0.9943], ["Mg", 0.7916, 0.3341, 0.6655], ["O", 0.0285, 0.3437, 0.1638], ["N", 0.7874, 0.5196, 0.5622], ["O", 0.2396, 0.6484, 0.4601], ["O", 0.4548, 0.8292, 0.4347], ["N", 0.7216, 0.166, 0.7288], ["O", 0.5039, 0.4387, 0.5087], ["N", 0.5743, 0.3933, 0.2438], ["O", 0.9198, 0.7616, 0.097], ["O", 0.2802, 0.996, 0.528], ["O", 0.2375, 0.2566, 0.6071], ["Mg", 0.0283, 0.7189, 0.2387], ["Mg", 0.1915, 0.5024, 0.3531], ["N", 0.9619, 0.6302, 0.3859], ["Mg", 0.6893, 0.2569, 0.1847], ["Mg", 0.6231, 0.1749, 0.5836], ["Mg", 0.7715, 0.1493, 0.4078], ["O", 0.3853, 0.2006, 0.8431], ["O", 0.7453, 0.7999, 0.5876], ["Mg", 0.4764, 0.2534, 0.2822], ["Mg", 0.8479, 0.6081, 0.0364], ["O", 0.8587, 0.0315, 0.5], ["O", 0.0265, 0.1227, 0.6998], ["O", 0.0773, 0.1118, 0.4584], ["O", 0.6339, 0.0589, 0.4453], ["O", 0.6746, 0.8648, 0.8173], ["Mg", 0.5036, 0.2112, 0.9667], ["O", 0.9449, 0.2283, 0.9616], ["Mg", 0.3994, 0.0736, 0.1675], ["Mg", 0.3818, 0.6426, 0.8112], ["Lu", 0.01, 0.2284, 0.3125], ["Lu", 0.1672, 0.9338, 0.1517], ["O", 0.6444, 0.6069, 0.3434], ["N", 0.1104, 0.858, 0.325], ["Mg", 0.3529, 0.3796, 0.8669], ["N", 0.0241, 0.8191, 0.8506], ["Lu", 0.4581, 0.0277, 0.4445], ["O", 0.5066, 0.3829, 0.9432], ["Lu", 0.7783, 0.1502, 0.9098], ["Lu", 0.3589, 0.8435, 0.5974], ["Mg", 0.6809, 0.5224, 0.1913], ["Lu", 0.4111, 0.8205, 0.0967], ["N", 0.9989, 0.3692, 0.681], ["N", 0.3214, 0.4862, 0.7276], ["O", 0.8741, 0.9985, 0.8279], ["O", 0.8252, 0.0038, 0.0791], ["O", 0.8413, 0.494, 0.1668], ["Lu", 0.1272, 0.425, 0.0301], ["Mg", 0.0721, 0.24, 0.5728], ["O", 0.3391, 0.9273, 0.2456], ["Mg", 0.3597, 0.3162, 0.4972], ["Mg", 0.7316, 0.9277, 0.4766], ["Mg", 0.863, 0.082, 0.6657]]}, "structure_after_r2scan": {"lattice_angstrom": [[11.776, 0.114, 0.151], [0.114, 11.596, 0.034], [0.151, 0.034, 11.386]], "sites_fractional": [["Lu", 0.9759, 0.4955, 0.5259], ["N", 0.329, 0.3918, 0.3472], ["Lu", 0.6097, 0.7236, 0.9259], ["O", 0.5658, 0.1303, 0.1813], ["O", 0.0586, 0.3831, 0.3971], ["N", 0.3631, 0.253, 0.1016], ["O", 0.4245, 0.7581, 0.9324], ["Mg", 0.4822, 0.5083, 0.66], ["Mg", 0.2667, 0.6323, 0.1205], ["Lu", 0.4377, 0.4235, 0.0971], ["N", 0.1967, 0.7755, 0.0519], ["Mg", 0.8886, 0.3589, 0.0589], ["N", 0.4815, 0.9555, 0.6672], ["N", 0.4081, 0.6662, 0.2275], ["Mg", 0.0024, 0.9594, 0.4334], ["N", 0.9974, 0.5358, 0.9583], ["O", 0.7321, 0.3021, 0.0242], ["N", 0.265, 0.7409, 0.7344], ["O", 0.7389, 0.828, 0.3372], ["O", 0.058, 0.6169, 0.6411], ["O", 0.3697, 0.1398, 0.339], ["Mg", 0.1827, 0.3756, 0.7187], ["O", 0.1676, 0.312, 0.8886], ["O", 0.7738, 0.4362, 0.8002], ["O", 0.7448, 0.2864, 0.4862], ["Lu", 0.7929, 0.674, 0.4433], ["Mg", 0.6664, 0.4281, 0.9316], ["O", 0.2083, 0.0062, 0.7759], ["Lu", 0.8399, 0.8275, 0.7534], ["Mg", 0.6378, 0.0065, 0.0817], ["Mg", 0.0813, 0.7373, 0.464], ["Mg", 0.0189, 0.2545, 0.8167], ["Mg", 0.6022, 0.0184, 0.7807], ["Mg", 0.2339, 0.6018, 0.6292], ["Mg", 0.1332, 0.0182, 0.6107], ["O", 0.6057, 0.0872, 0.9361], ["Mg", 0.2661, 0.2603, 0.2537], ["Mg", 0.7112, 0.5755, 0.7143], ["Mg", 0.0951, 0.7693, 0.7096], ["O", 0.8534, 0.1871, 0.2418], ["Mg", 0.9219, 0.9003, 0.9861], ["Lu", 0.5681, 0.7612, 0.2993], ["Lu", 0.2629, 0.8589, 0.8881], ["O", 0.051, 0.8713, 0.5785], ["Mg", 0.5918, 0.8021, 0.6778], ["O", 0.1327, 0.5614, 0.1989], ["N", 0.5502, 0.6385, 0.7479], ["N", 0.1578, 0.1299, 0.2034], ["Mg", 0.7783, 0.847, 0.171], ["O", 0.4619, 0.1903, 0.5635], ["Lu", 0.3476, 0.1143, 0.6976], ["O", 0.3275, 0.9937, 0.0278], ["O", 0.305, 0.5105, 0.998], ["Mg", 0.0572, 0.7064, 0.974], ["Lu", 0.9374, 0.5315, 0.7865], ["Mg", 0.0398, 0.0003, 0.83], ["Mg", 0.3036, 0.775, 0.3431], ["Mg", 0.9816, 0.4894, 0.2562], ["Mg", 0.9371, 0.1094, 0.0917], ["Lu", 0.235, 0.1578, 0.9969], ["N", 0.6004, 0.8353, 0.118], ["O", 0.6715, 0.5746, 0.0261], ["Mg", 0.6801, 0.4379, 0.4545], ["Mg", 0.2243, 0.044, 0.3666], ["Lu", 0.4629, 0.512, 0.3516], ["O", 0.8018, 0.6658, 0.8322], ["O", 0.0547, 0.0099, 0.0085], ["Mg", 0.7993, 0.3405, 0.6558], ["O", 0.0303, 0.3483, 0.1542], ["N", 0.7941, 0.5205, 0.5626], ["O", 0.2371, 0.6523, 0.4581], ["O", 0.4568, 0.8244, 0.4396], ["N", 0.7236, 0.1755, 0.7148], ["O", 0.5187, 0.4385, 0.5142], ["N", 0.5739, 0.391, 0.239], ["O", 0.9118, 0.7568, 0.0984], ["O", 0.2814, 0.9933, 0.5278], ["O", 0.2345, 0.2478, 0.6157], ["Mg", 0.0297, 0.7213, 0.233], ["Mg", 0.1961, 0.5071, 0.3542], ["N", 0.9651, 0.6303, 0.3818], ["Mg", 0.6877, 0.2521, 0.178], ["Mg", 0.6267, 0.1943, 0.5722], ["Mg", 0.7821, 0.1477, 0.3978], ["O", 0.3724, 0.197, 0.8563], ["O", 0.7443, 0.7999, 0.5868], ["Mg", 0.4815, 0.2527, 0.284], ["Mg", 0.8452, 0.6079, 0.0308], ["O", 0.8609, 0.0283, 0.4934], ["O", 0.0228, 0.1233, 0.699], ["O", 0.082, 0.1129, 0.4524], ["O", 0.6387, 0.0668, 0.443], ["O", 0.6683, 0.864, 0.8176], ["Mg", 0.4939, 0.2064, 0.9716], ["O", 0.9345, 0.2202, 0.9577], ["Mg", 0.3953, 0.074, 0.1767], ["Mg", 0.3741, 0.6314, 0.8269], ["Lu", 0.0243, 0.2266, 0.2979], ["Lu", 0.1622, 0.9359, 0.1529], ["O", 0.6503, 0.5984, 0.3472], ["N", 0.1031, 0.8583, 0.3208], ["Mg", 0.3541, 0.3721, 0.8631], ["N", 0.0086, 0.8185, 0.8486], ["Lu", 0.4654, 0.0294, 0.4598], ["O", 0.5094, 0.3775, 0.9336], ["Lu", 0.7697, 0.1581, 0.8957], ["Lu", 0.3556, 0.8424, 0.6033], ["Mg", 0.6837, 0.5156, 0.1904], ["Lu", 0.4139, 0.8262, 0.1027], ["N", 0.0029, 0.3714, 0.6798], ["N", 0.3231, 0.4746, 0.7159], ["O", 0.8644, 0.0012, 0.8231], ["O", 0.8099, 0.9939, 0.0808], ["O", 0.8432, 0.4929, 0.1662], ["Lu", 0.1321, 0.4399, 0.0305], ["Mg", 0.0749, 0.2411, 0.5687], ["O", 0.3334, 0.9259, 0.2526], ["Mg", 0.3634, 0.3254, 0.5225], ["Mg", 0.7328, 0.9295, 0.4735], ["Mg", 0.8652, 0.0834, 0.6595]]}, "run_times": ["r²SCAN and HSE06 on the channel's crystal in our DFT code (4 atoms): 11 s on 16 vCPUs (Intel Xeon).", "melt, quench and vibrations of the glass with PET-MAD, 6 runs (120 atoms): 1,989 to 2,199 s each on 4 vCPUs (AMD EPYC).", "r²SCAN relaxation of the glass in our DFT code, 6 runs (120 atoms): 330 to 827 s each on 16 vCPUs (Intel Xeon).", "levels of the glass in our DFT code, once with HSE06 and twice with dielectric-dependent PBE0, 6 runs (120 atoms): 904 to 1,025 s each on 16 vCPUs (Intel Xeon).", "melt and quench of the insulator on the channel with PET-MAD, 10 runs (308 atoms): 1,392 to 2,539 s each on 16 vCPUs (AMD EPYC).", "r²SCAN relaxation of the stack in our DFT code, 10 runs (398 atoms): 651 to 1,464 s each on 16 vCPUs (Intel Xeon)."]}